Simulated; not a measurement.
{"formula": "TmAu3", "space_group": "Pmmn", "property": "relaxed structure and ground state", "method": {"name": "MS2", "program": "VASP 6.6.1", "in_general": "The crystal is relaxed with density functional theory in VASP, a plane-wave PAW code, using MS2, a meta-GGA functional, with spin. DFT starts from a learned potential's guess (PET-MAD or PET-OMat) where that lies near the starting structure, and from the starting structure too where the guess goes far. A few collinear magnetic orders are tried wherever a moment survives, and the relaxation keeps the starting symmetry unless such an order lowers it. All this is at 0 K, for perfectly ordered crystals, without zero-point energy, spin–orbit coupling, a Hubbard U or long-range dispersion forces. VASP gives the energies, forces and stresses, and our own optimiser moves the atoms and the cell, with the stress corrected for the finite cutoff. In our tests, runs on one structure settled in states up to 0.17 eV per atom apart, and volumes were up to 8% too small.", "caveats": ["Holding 4f in the core can leave false steps in formation energy against La and Lu, which keep it in the valence. We haven't measured them in MS2. A frozen 4f shell overstates the lanthanides' contraction. In our r²SCAN tests against measured cells, insulators' volumes were typically 2% too large with Pr or Nd and 1 to 2% too small with Dy to Tm, against 0.5% too large with Y, La or Lu.", "Our PAW files hold the 4f electrons of Tm in the core, as those of a trivalent ion, so its 4f moments and levels are left out unless a method treats that shell by name."]}, "notes": ["Tm is calculated as trivalent, with its 4f electrons held in the core, so their moment and levels are left out.", "Holding 4f in the core can leave false steps in formation energy against La and Lu, which keep it in the valence. We haven't measured them in MS2. A frozen 4f shell overstates the lanthanides' contraction. In our r²SCAN tests against measured cells, insulators' volumes were typically 2% too large with Pr or Nd and 1 to 2% too small with Dy to Tm, against 0.5% too large with Y, La or Lu."], "values": {"volume_Å3_per_atom": 18.52, "density_g_per_cm3": 17.03, "formation_energy_eV_per_atom": -0.725, "band_gap_eV": 0.0, "magnetic_order_without_4f_moments": "none"}, "structure": {"origin_choice": 2, "cell": {"a": 4.924, "b": 5.941, "c": 5.065}, "sites": [["Tm", "2a", 0.25, 0.25, 0.155], ["Au", "2b", 0.25, 0.75, 0.1647], ["Au", "4e", 0.25, 0.5048, 0.6606]], "relaxed_in": "MS2", "starting_structure": "a calculated one from the Materials Project", "before_relaxation": {"space_group": "Pmmn", "origin_choice": 2, "cell": {"a": 4.958, "b": 6.078, "c": 5.097}, "sites": [["Tm", "2a", 0.25, 0.25, 0.1543], ["Au", "2b", 0.25, 0.75, 0.1644], ["Au", "4e", 0.25, 0.5051, 0.6612]]}}, "notes_on_the_results": {"notes": ["Relaxed TmAu₃: space group Pmmn, 8 atoms in the primitive cell, 18.52 Å³ per atom, 17.03 g/cm³", "Neighbours: Tm has 12 Au at 2.93 to 3.01 Å [anticuboctahedron]. Au1 has 8 Au (2 at 2.90, 2 at 2.94 and 4 at 3.02 Å) and 4 Tm (2 at 2.95 and 2 at 2.97 Å) [anticuboctahedron]. Au2 has 8 Au at 2.90 to 3.03 Å and 4 Tm (1 at 2.93, 1 at 2.97 and 2 at 3.01 Å) [anticuboctahedron].", "Formation energy: −0.725 eV per atom, from hcp Tm (space group P6_3/mmc) and fcc Au (space group Fm-3m).", "Magnetism: no moments. No lower state came from starting with parallel spins. Tm's 4f moment is left out, since its 4f electrons are held in the core.", "Band gap (MS2): none, so it is a metal. The density of states at the Fermi level, averaged over about 0.1 eV, is 0.31 per eV per atom."]}, "run_times": {"this_calculation": ["The learned potential PET-OMat, first guess at the structure, which DFT may not use (8 atoms): 9 s on 4 vCPUs (AMD EPYC).", "VASP, MS2 single point, 3 runs (8 atoms, light settings): from 96 s (36 k-points, spin-polarised) to 3.0 min (160 k-points, spin-polarised) on 4 vCPUs (AMD EPYC), summing to 6.5 min.", "VASP, MS2 single point (8 atoms, 300 k-points): 97 s on 16 vCPUs (Intel Xeon).", "The learned potential PET-OMat, finite-difference Hessian to precondition DFT's relaxation, 2 runs (8 atoms): 8 to 12 s each on 4 vCPUs.", "VASP, MS2 relaxation, 2 runs (8 atoms): 4.1 min (150 k-points, 4 steps) and 5.9 min (300 k-points, 3 steps) on 16 vCPUs.", "VASP, MS2 single point with band energies (8 atoms, 300 k-points, bands at 170 k-points): 5.2 min on 16 vCPUs (Intel Xeon).", "Together these used 4.9 vCPU-hours."]}}